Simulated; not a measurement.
{"film": "amorphous In–Zn oxide (In:Zn = 2:1)", "defect": "an oxygen vacancy", "method": "Plane-wave PAW DFT in VASP 6.6.1, with the potentials In_d, Ga_d_GW, Zn, O and H, at 450 eV, in a periodic amorphous cell of about 72 metal atoms, made self-consistent at the one k-point (¼, ¼, ¼). Each run begins with a rough one in PBEsol, which in a charged cell gives a BRMIX warning, as it starts from neutral atoms. Every run is a single point at a structure that r²SCAN relaxed in our DFT code, in a cell that a learned potential had quenched. A defect's structure is a minimum from a search about one site. It needn't be the lowest there, nor its charge the stable one. The cell has one defect for about 100 O, and a uniform background cancels any charge. Its O are matched to the perfect film's by the least movement, which also names any vacant site, and a distance from the defect is from the nearest of that site and its H. r²SCAN and LAK are meta-GGAs, and HSE06 is a screened hybrid. A quadrupole coupling, as NMR sees it, is C_Q = eQV_zz/h, where V_zz is the largest principal value in size of the electric field gradient at the nucleus, with the atoms at rest and no spin. η is that tensor's asymmetry, from 0 to 1, and near 1 the sign of C_Q means little. Q is 2.85783 for ²H, −25.58 for ¹⁷O, 772 for ¹¹⁵In, 107 for ⁷¹Ga and 122 for ⁶⁷Zn, in mb (Pyykkö, Mol. Phys. 116, 1328, 2018), the last good to 8%. The cores are frozen, so their polarisation is left out. The atoms described are any H, any hydroxyl's O, the nearest metal to any H on metal and, where electrons are trapped, the nearby metal or pair of metals whose spheres gain most s electrons in r²SCAN. Beside an H, those must also match the metals that hold the electrons in our DFT code. If that leaves no O or no metal, the most changed one is added, which is that within 4 Å whose 1s level the defect moves most, up or down. In, Ga and Zn count as bonded to O within 2.65, 2.35 and 2.5 Å, and to H within 2.45, 2.2 and 2.25, and H to O within 1.3.", "film's_making": "The film is modelled by 8 cubic, periodic and stoichiometric cells of 168 atoms, with no surface and no hydrogen of their own. A learned potential cooled each from a melt, at 30 K/ps from 1,900 to 700 K, at no pressure. Most compositions were cooled more slowly, but those like this one then tend to crystallise. r²SCAN relaxed the cells to zero pressure, though a cube keeps a shear stress of about 1 GPa, and aged them: it put a vacancy (neutral, and +2) or a proton at each O, or a hydride beside each metal atom, relaxed, undid that and relaxed again, and kept any form that was over 0.04 eV lower with no O–O or metal–metal bond. A wider search can still find lower ones. A sputtered or ALD film isn't made so, and its structure may differ.", "known_errors": "Against PySCF's r²SCAN with all electrons in 11 small molecules, the gradients at In, Ga and Zn were on average 10 to 12% too small with the usual potentials, and 2 to 4% with semicore ones, which free the next s and p shells. With either they were about 4% too small at O, and 3% too large at H. In four cells of amorphous InGaZnO₄, semicore potentials raised In's by 10%, Ga's by 9% and Zn's by 4%. No value here is corrected for that. In five defects' cells with the usual potentials, a cutoff of 600 eV or four k-points moved an element's in r²SCAN by under 1% on average. No larger cell was tried, and no second code has repeated a film.", "lab_check": "Against seven measured couplings of Zn, Ga and O in crystalline oxides and hydroxides, r²SCAN's median miss was 20%, which misses our bar of 15%, LAK's 20% and HSE06's 18%. r²SCAN's were 20 to 26% too small at three Ga, 43% at the one Zn, and up to 17% too large at three O. With semicore potentials, which we tried afterwards, its median miss was 18%. We found none at In or H, or in a film.", "series": "Quadrupole couplings: oxygen vacancies in amorphous In–Zn oxide (In:Zn = 2:1)", "cell": {"name": "cell 8, site 97", "atoms_with_no_defect": "In48 Zn24 O96", "side_Å": 13.08, "film's_density_g/cm³": 6.48}, "charge": "0", "metals_about_the_vacant_site_in_the_perfect_film": "In3", "atoms_within_4_Å_of_the_defect_or_described_below,_by_their_numbers_in_this_cell,_xyz_in_Å": "the vacant site: 0.00 0.00 0.00; In 32: 0.85 -0.40 -0.95; In 25: -0.43 1.17 1.09; O 110: -0.64 -0.51 2.62; O 92: 0.30 -2.77 -0.36; O 145: 2.68 -1.08 0.02; O 163: 0.19 -1.25 -2.72; O 159: -2.44 1.67 0.59; O 100: 1.65 1.14 -2.36; O 98: 1.55 1.39 2.34; O 120: 0.29 3.13 0.20; O 102: -2.62 -0.12 -2.01; In 29: -1.23 -2.89 1.20; Zn 49: 1.52 2.80 -1.43; O 164: -2.96 -1.77 0.63; In 36: 3.23 0.49 1.31; O 74: 2.85 2.21 0.13; Zn 65: -3.45 0.08 1.20; Zn 70: -1.29 -0.38 -3.50; Zn 66: -3.01 -2.05 -1.30", "about_this_form": ["This form is a minimum in r²SCAN, but not in HSE06. Relaxing it in HSE06 in our DFT code led to another structure, with a move of 0.6 Å and a formation energy about 0.1 eV lower. All values here, HSE06's included, are at r²SCAN's structure.", "In r²SCAN this form's highest filled level lies over the conduction edge or within 0.3 eV of it, so in a larger cell the band may take its electrons.", "The film doesn't go back once this defect is undone, so its changes include a lasting rearrangement."], "nuclei": [{"nucleus": "¹⁷O of atom 100", "is": "the most changed O within 4 Å", "neighbours_(and_how_many_O_each_metal_has)": "Zn at 1.91 Å (5 O), Zn at 1.92 Å (4 O), In at 2.24 Å (4 O)", "from_the_defect_Å": 3.1, "in_the_perfect_film": "Zn at 1.95 Å (4 O), Zn at 2.02 Å (5 O), In at 2.18 Å (5 O), In at 2.44 Å (6 O)", "moved_from_there_Å": 0.36, "in_the_perfect_film_in_r²SCAN": {"C_Q_MHz": 1.94, "η": 0.35}, "C_Q_MHz": {"r²SCAN": 2.56, "LAK": 2.29, "HSE06": 2.73}, "η": {"r²SCAN": 0.33, "LAK": 0.36, "HSE06": 0.32}}, {"nucleus": "¹¹⁵In of atom 32", "is": "a metal with a share of the trapped electrons", "neighbours": "O at 2.08, 2.18, 2.24 and 2.50 Å; nearest metal In at 2.88 Å", "from_the_defect_Å": 1.33, "in_the_perfect_film": "O at 2.05, 2.05, 2.06, 2.18 and 2.34 Å; nearest metal Zn at 3.27 Å", "moved_from_there_Å": 0.7, "s_electrons_gained_in_r²SCAN": 0.12, "in_the_perfect_film_in_r²SCAN": {"C_Q_MHz": -247, "η": 0.67}, "C_Q_MHz": {"r²SCAN": -251, "LAK": -262, "HSE06": -273}, "η": {"r²SCAN": 0.34, "LAK": 0.37, "HSE06": 0.33}}, {"nucleus": "¹¹⁵In of atom 25", "is": "a metal with a share of the trapped electrons", "neighbours": "O at 2.13, 2.27, 2.28, 2.34 and 2.43 Å; nearest metal In at 2.88 Å", "from_the_defect_Å": 1.66, "in_the_perfect_film": "O at 2.04, 2.11, 2.18, 2.24, 2.27 and 2.48 Å; nearest metal In at 3.10 Å", "moved_from_there_Å": 0.41, "s_electrons_gained_in_r²SCAN": 0.08, "in_the_perfect_film_in_r²SCAN": {"C_Q_MHz": 143, "η": 0.65}, "C_Q_MHz": {"r²SCAN": -103, "LAK": -107, "HSE06": -110}, "η": {"r²SCAN": 0.62, "LAK": 0.61, "HSE06": 0.6}}], "other_atoms_within_4_Å": {"columns": "the atom (and its neighbours), its distance from the defect in Å, C_Q in MHz in the perfect film in r²SCAN, the same here in r²SCAN, LAK and HSE06, and η here in r²SCAN", "rows": ["O 110 (In3, was In4) 2.74 3.60 4.93 4.58 5.15 0.32", "O 92 (In4) 2.81 2.93 2.91 2.76 3.15 0.40", "O 145 (In3) 2.89 5.18 3.95 3.53 4.22 0.64", "O 163 (In2Zn, was In2Zn2) 3.01 3.21 3.55 3.32 3.81 0.11", "O 159 (In2Zn, was In3Zn) 3.01 2.57 2.48 2.33 2.70 0.48", "O 98 (In4) 3.13 2.71 2.49 2.36 2.78 0.55", "O 120 (In2Zn2) 3.15 -2.49 2.28 2.16 2.45 0.79", "O 102 (In2Zn2) 3.30 -2.30 -2.33 -2.26 -2.42 0.16", "In 29 (5 O) 3.36 -153 -202 -201 -214 0.61", "Zn 49 (5 O, was 4 O) 3.49 -23.2 -20.5 -20.8 -21.7 0.56", "O 164 (InZn3) 3.51 2.19 -2.39 -2.27 -2.47 0.53", "In 36 (5 O) 3.52 -219 128 126 134 0.98", "O 74 (In3Zn) 3.61 -2.28 -2.46 -2.27 -2.62 0.32", "Zn 65 (4 O) 3.65 10.4 7.3 7.5 7.5 0.70", "Zn 70 (4 O) 3.75 21.0 22.4 22.7 23.0 0.77", "Zn 66 (4 O) 3.86 22.9 17.1 17.5 17.4 0.66"]}, "run_times": ["r²SCAN ground state, with core levels and field gradients, in VASP, 2 runs (167 to 168 atoms): 753 to 849 s each on 16 vCPUs (AMD EPYC, Intel Xeon).", "LAK ground state, with core levels and field gradients, in VASP (167 atoms): 896 s on 16 vCPUs (AMD EPYC).", "HSE06 ground state, with core levels and field gradients, in VASP (167 atoms): 2,569 s on 16 vCPUs (Intel Xeon)."]}